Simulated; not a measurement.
{"material": "amorphous Sn₂₉In₂₈Al₂₅Ga₁₈ oxide", "nominal_atomic_percent": {"Al": 9.45, "Ga": 6.81, "In": 10.59, "O": 62.19, "Sn": 10.96}, "how_its_cells_were_made": "The learned potential PET-MAD-S 1.6 cooled 6 melts of about 100 atoms (starting temperature 3500 to 3700 K) at 77 to 82 K/ps, with its pressure corrected to DFT's, to 45% of their starting temperature, and then to 300 K in a few ps. VASP, in r²SCAN+rVV10 without spin, then relaxed each glass's atoms and volume at 0 K. Springs kept the hot anions from pairing. So fast a quench leaves more disorder than a real glass has, and the composition may really crystallise or unmix.", "cells": 6, "density": {"method": "The volume that VASP's r²SCAN+rVV10 gave after the learned potential's quench.", "known_error": "It was 4% from the measured density (root mean square) in 45 oxide glasses and dense films.", "g_per_cm3": 5.68}, "thermal_conductivity": {"method": "Calculated by the harmonic theory of Allen and Feldman, in r²SCAN+rVV10 without spin, by our plane-wave PAW DFT code. That relaxed each cell's atoms again at its volume, to 0.003 eV/Å, and found its force constants by perturbation theory, at 500 eV and Γ. They were interpolated to 4×4×4 wavevectors, with the long-ranged forces of the Born charges. A mode's diffusivity sums its couplings to the others by the heat flux, and we gave that sum's delta function a Gaussian's standard deviation of 1.1 to 1.2 meV, which is four spacings of the lower half of the modes. The modes have Bose–Einstein statistics, and the structure is frozen at every temperature. Anharmonicity, the long free paths of sound waves, any electrons' heat and a film's interfaces are left out.", "known_error": "It usually reads low, and it failed its check on films. For about 55 bulk oxide glasses at room temperature, it gave a median 0.8 of the measured value, and 0.65 to 1.1 for eight in ten. About a quarter of those were measured as diffusivities, which we multiplied by our own heat capacities. For 19 oxide and nitride films the median was 0.8 too, but that range was 0.5 to 1.6, and it predicted the changes between one laboratory's films no better than assuming none. In–Zn and In–Ga–Zn oxides read 0.45 to 0.75, and no oxide of Hf or Zr could be checked. Other temperatures are nearly unchecked, and the cold values can be much lower still, as Si₃N₄'s was at 100 K.", "numerical_tests": "In tests on three to fourteen oxide cells each, other k-points, a higher cutoff or HSE06 moved the value at 300 K by under 2%. Twice the atoms moved Al₂O₃'s by 2%, and SiO₂'s by −1 ± 8%. VASP's force constants, with our own sum, agreed within 3% in two cells.", "cautions": ["Some of these results are doubtful; see the notes after them."], "at_300_k_w_per_m_k": 0.791, "its_standard_error_over_the_cells": 0.006, "by_cell_at_300_k_w_per_m_k": {"1": 0.806, "2": 0.803, "3": 0.803, "4": 0.779, "5": 0.772, "6": 0.78}, "thermal_diffusivity_at_300_k_mm2_per_s": 0.322, "by_temperature_w_per_m_k": {"100 K": 0.413, "150 K": 0.559, "200 K": 0.663, "250 K": 0.737, "300 K": 0.791, "400 K": 0.857, "500 K": 0.894, "600 K": 0.917}, "notes_on_the_results": {"cautions": ["In cell 3, some interpolated modes away from Γ are imaginary, and are left out."]}}, "minimum_thermal_conductivity": {"method": "Cahill and Pohl's formula, for comparison, with the speeds of sound from Voigt's averages of VASP's r²SCAN+rVV10 elastic constants. For those a learned potential proposed how the ions follow a strain.", "known_error": "For about 75 oxides and nitrides, the value at 300 K was a median 1.0 times the measured one, and 0.7 to 1.6 for eight in ten. Such cells' Young's moduli average about a fifth under the measured ones, so the speeds are probably a tenth low.", "longitudinal_and_transverse_speeds_km_per_s": [5.33, 2.72], "at_300_k_w_per_m_k": 0.99, "at_high_temperature_w_per_m_k": 1.1}, "thermodynamics": {"method": "Our harmonic sums over the same r²SCAN+rVV10 modes of our DFT code, at constant volume.", "known_error": "They weren't checked against measurements. They leave out anharmonicity, expansion, the glass transition and the configurational entropy.", "heat_capacity_j_per_g_k": {"100 K": 0.174, "150 K": 0.263, "200 K": 0.335, "250 K": 0.391, "300 K": 0.432, "400 K": 0.487, "500 K": 0.518, "600 K": 0.537}, "vibrational_entropy_at_300_k_j_per_k_and_mole_of_atoms": 18.9, "zero_point_energy_mev_per_atom": 72.1}, "vibrations": {"method": "Our sums over the same harmonic r²SCAN+rVV10 modes and Allen–Feldman diffusivities of our DFT code, with the cells pooled. A participation ratio is 1 where all atoms share a mode's energy equally.", "known_error": "They weren't checked against measurements. In four cells of various glasses, VASP's wavenumbers agreed within about 5 cm⁻¹ (root mean square). So small a cell describes the lowest band poorly, and overstates a localised mode's participation ratio.", "columns": ["per cent of the modes", "their mean diffusivity in mm²/s", "per cent of the conductivity at 300 K", "their mean participation ratio at Γ", "per cent of the infrared intensity at Γ, by the Born charges of every cell"], "by_wavenumber_per_cm": {"0 to 50": [1.4, 0.977, 5.8, 0.14, 0.1], "50 to 100": [6.9, 0.513, 14.8, 0.24, 1.1], "100 to 150": [9.1, 0.431, 16.1, 0.29, 1.6], "150 to 200": [8.8, 0.382, 13.4, 0.36, 3.3], "200 to 250": [8.5, 0.33, 10.8, 0.39, 5.1], "250 to 300": [7.4, 0.286, 7.7, 0.4, 6.6], "300 to 350": [6.7, 0.255, 5.9, 0.37, 6.6], "350 to 400": [6.0, 0.226, 4.4, 0.31, 6.5], "400 to 450": [6.2, 0.215, 4.0, 0.3, 7.2], "450 to 500": [6.1, 0.232, 3.9, 0.3, 10.3], "500 to 550": [6.0, 0.236, 3.6, 0.27, 12.2], "550 to 600": [5.6, 0.234, 3.1, 0.26, 10.4], "600 to 650": [5.1, 0.222, 2.4, 0.23, 7.5], "650 to 700": [4.8, 0.189, 1.7, 0.19, 7.2], "700 to 750": [4.3, 0.157, 1.1, 0.16, 5.3], "750 to 800": [3.2, 0.145, 0.7, 0.11, 3.8], "800 to 850": [2.2, 0.1, 0.3, 0.08, 2.6], "850 to 900": [1.1, 0.066, 0.1, 0.05, 1.9], "900 to 950": [0.5, 0.022, 0.0, 0.03, 0.7]}}, "dielectric_response": {"method": "Perturbation theory in r²SCAN+rVV10 by our DFT code, on a shifted 2×2×2 mesh, with the ions' part from the harmonic modes at Γ. One soft mode can dominate that part in a cell, so these are medians over every cell.", "known_error": "These weren't themselves checked against measurements. In 356 oxide cells both constants were a median 2% above those of a method in VASP, whose static constant erred by about 25% against measured oxides. That one was 1.6 to 1.8 times too high for five of nine films with much La or Zr, and only 0.4 to 0.6 of the four highest measured constants, those of Nb₂O₅, SrTa₂O₆, LaLuO₃ and a bismuth borate.", "electronic_dielectric_constant": 3.82, "static_dielectric_constant": 13.1, "mean_born_charges_e": {"Al": 2.86, "Ga": 2.99, "In": 3.27, "O": -2.01, "Sn": 3.95}}, "run_times": ["r²SCAN+rVV10 relaxation, perturbation theory with a field and Allen–Feldman sums in our DFT code, 6 runs (98 to 103 atoms): 438 to 965 s each on 16 vCPUs (AMD EPYC, Intel Xeon)."]}